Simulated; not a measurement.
{"formula": "KPO2NH", "space_group": "R-3", "property": "core-level binding energy in X-ray photoemission", "of": {"line": "P 2p3/2"}, "method": {"name": "HSE06 without the valence electrons' spin–orbit coupling, with a core electron taken out of one atom in a supercell of 72 atoms, and the valence electrons relaxed (ΔSCF)", "program": "dft", "known_error": "In our tests without moments, this calculation in HSE06 missed 25 measured lines of B to Ti by 0.45 eV on average, mostly on the low side."}, "notes": ["The hole leaves the supercell charged. The DFT code adds 0.85 eV for its periodic images, with the electrons' permittivity of 2.4 to 2.5 that it gives in r²SCAN.", "Counted from the valence band's top, an energy tells as much of that top as of the atom's charge, and a spectrum that is counted from the Fermi level would lie higher.", "The energies are the calculation's own, with no measured line to set their scale. In the supercell, the DFT code's search for a lower state of the electrons was off. Satellites, vibrations and surfaces are left out.", "The remaining notes are on the crystal's structure and ground state.", "The gap in r²SCAN is typically 20 to 30% too narrow, by our tests."], "structure": {"cell": {"a": 12.641, "c": 10.174}, "sites": [["K", "18f", 0.0376, 0.2636, 0.0902], ["P", "18f", 0.0229, 0.1472, 0.6976], ["O", "18f", 0.029, 0.1749, 0.8411], ["O", "18f", 0.0392, 0.2437, 0.6], ["N", "18f", 0.0211, 0.1332, 0.3379], ["H", "18f", 0.0284, 0.1696, 0.43]], "relaxed_in": "r²SCAN", "starting_structure": "a calculated one from the Materials Project"}, "values": {"binding_energy_from_the_valence_band_top_eV": 129.92, "counted_from": "the valence band's top"}, "ground_state": {"method": "r²SCAN", "program": "dft", "energy_above_hull_meV_per_atom": 0, "magnetic_order": "none"}, "notes_on_the_results": {"notes": ["The same calculation in plain r²SCAN gives 132.54 eV. Part of that difference is the core's own, and alike in all of the element's crystals."]}, "run_times": {"this_property": ["HSE06 single point (36 atoms, 2×2×2 k-mesh): 15 s on 16 vCPUs (AMD EPYC).", "r²SCAN DFPT permittivity and Born charges with their ground state (36 atoms, 3×3×3 k-mesh, further k-points of its own for the field's response): 20 s on 16 vCPUs (AMD EPYC).", "pydefect, image-charge correction: 1 s on 4 vCPUs (AMD EPYC).", "HSE06 ΔSCF core-level binding energy from a ground state and a spin-polarised core-hole run (72 atoms, 4 k-points): 8.7 min on 32 vCPUs (AMD EPYC).", "r²SCAN single point (36 atoms, 2×2×2 k-mesh): 10 s on 4 vCPUs (AMD EPYC).", "r²SCAN ΔSCF core-level binding energy from a ground state and a spin-polarised core-hole run (72 atoms, 4 k-points): 53 s on 16 vCPUs (AMD EPYC).", "Together these used 5.1 vCPU-hours."]}}